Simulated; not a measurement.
{"formula": "K3AgF6", "space_group": "P2_1/c", "property": "effective masses", "method": {"name": "r²SCAN without spin–orbit coupling or phonons, as the bare bands' conductivity masses, averaged over each edge's carriers at 300 K", "program": "The DFT code and BoltzTraP2 26.3.1"}, "notes": ["A carrier's mass is the harmonic mean over directions.", "The distance to the next band is the least at one k-point, among the states within 0.1 eV of the edge.", "A density-of-states mass is that of one band with both spins which would hold as many carriers.", "The moments are held in their order, which a real crystal may have lost at 300 K. Another order, even of nearly the same energy, can halve or double a heavy mass.", "Coordinates of k are in the reciprocal axes of the conventional cell.", "The remaining notes are on the crystal's structure and ground state.", "r²SCAN can choose the wrong magnetic order, or give one to a crystal that really has none."], "caution": "Some of these results are doubtful; see the notes after them.", "values": {"electron_mass_mₑ": 12, "electron_masses_by_direction_mₑ": {"along b": 7.8, "along a": 9.8, "normal to the ab plane": 43}, "electron_density_of_states_mass_mₑ": 9.6, "effective_density_of_conduction_states_at_300_K_per_cm3": 7.5e+20, "conduction_bottom_at": "zone-boundary point k = (0.5, 0.5, −0.5)", "distance_to_the_next_conduction_band_of_its_spin_eV": 0.0, "distance_to_the_conduction_bottom_of_the_other_spin_eV": 4.44, "hole_mass_mₑ": 13, "hole_masses_by_direction_mₑ": {"normal to the ab plane": 11, "along b": 14, "along a": 16}, "hole_density_of_states_mass_mₑ": 14, "effective_density_of_valence_states_at_300_K_per_cm3": 1.3e+21, "valence_top_at": "zone-boundary point k = (0.5, 0, 0)", "distance_to_the_next_valence_band_of_its_spin_eV": 0.0, "distance_to_the_valence_top_of_the_other_spin_eV": 0.98}, "structure": {"cell": {"a": 6.149, "b": 6.458, "c": 10.684, "beta": 124.81}, "sites": [["K", "2a", 0, 0, 0], ["K", "4e", 0.2281, 0.0594, 0.7474], ["Ag", "2d", 0.5, 0, 0.5], ["F", "4e", 0.1785, 0.1773, 0.4514], ["F", "4e", 0.2645, 0.7347, 0.4334], ["F", "4e", 0.3879, 0.0495, 0.2786]], "relaxed_in": "r²SCAN", "starting_structure": "a calculated one from the Alexandria database"}, "ground_state": {"method": "r²SCAN", "program": "dft", "energy_above_hull_meV_per_atom": 0, "magnetic_order": "ferromagnetic", "kind_of_order_is_decided_in_this_method": false}, "notes_on_the_results": {"notes": ["Two bands of one spin meet at the conduction bottom, to within 5 meV.", "The gap of these bands, 1.42 eV, is well under HSE06's, 2.96, so their edges may be other states than the real ones, or have other shapes.", "The remaining notes are on the crystal's structure and ground state.", "The magnetic order is undecided, since the lowest states are too close to rank with confidence.", "The gap depends on the order: in r²SCAN and on the same k-points, another state, with opposed spins and no net moment, has a gap that is 0.11 eV wider.", "Without a U, the gap in r²SCAN of a compound with moments on an open d shell can be several times too narrow."], "on_the_method": {"known_error": "We have no test on magnets or on bands as narrow as its electrons' and holes', whose masses depend strongly on the functional, and whose real carriers often hop as small polarons."}}, "run_times": {"this_property": ["r²SCAN single point with band energies, 4 runs (20 atoms, 108 k-points, spin-polarised): from 32 s to 83 s (both of those: bands at 320 k-points) on 16 vCPUs, summing to 3.7 min.", "BoltzTraP2, band interpolation and Boltzmann transport (20 atoms, 8 bands, 296 irreducible k-points): 3 s on 4 vCPUs (AMD EPYC).", "Together these used 59 vCPU-minutes."]}}